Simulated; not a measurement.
{"formula": "CsLiSrCl4", "space_group": "P2_1/m", "property": "Bader charges", "method": {"name": "r²SCAN+rVV10, with Bader's analysis of the density", "program": "our DFT code", "known_error": "In our tests on over 100 crystals, our DFT code's and VASP's mean charges of an element differed by 0.01 e in the median, and by about 0.3 e at most, in perchlorates, where our DFT code's match a calculation with all the electrons."}, "notes": ["A Bader charge is not an oxidation state: in a salt it's usually smaller, and in an alloy it also counts how the atoms share the space.", "Our own script averages the atoms' charges, and gives any maximum of the density on a bond between two like atoms of a non-metal or metalloid to those atoms.", "The remaining notes are on the crystal's structure and ground state.", "The gap of a halide in r²SCAN+rVV10 is typically 25 to 35% too narrow, by our tests."], "structure": {"cell": {"a": 6.636, "b": 6.883, "c": 9.343, "beta": 110.74}, "sites": [["Cs", "2e", 0.2382, 0.25, 0.4377], ["Li", "2e", 0.7099, 0.25, 0.8154], ["Sr", "2e", 0.2731, 0.25, 0.95], ["Cl", "2e", 0.9059, 0.25, 0.6584], ["Cl", "2e", 0.9265, 0.25, 0.0679], ["Cl", "4f", 0.4753, -0.005, 0.7878]], "relaxed_in": "r²SCAN+rVV10", "starting_structure": "a calculated one from the Alexandria database"}, "values": {"mean_charges_e": {"Cs": 0.88, "Li": 0.89, "Sr": 1.64, "Cl": -0.85}, "mean_basin_volumes_Å3": {"Cs": 38.7, "Li": 3.3, "Sr": 18.8, "Cl": 34.5}}, "ground_state": {"method": "r²SCAN+rVV10", "program": "our DFT code", "energy_above_hull_meV_per_atom": 28, "magnetic_order": "none"}, "run_times": {"this_property": ["Our DFT code, r²SCAN+rVV10 single point with Bader charges (14 atoms, 96 k-points): 18 s on 16 vCPUs (Intel Xeon)."]}}